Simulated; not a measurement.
{"formula": "ScPt9Sb2", "space_group": "P4/mmm", "property": "Bader charges", "method": {"name": "r²SCAN, with Bader's analysis of the density", "program": "our DFT code", "known_error": "In our tests on over 100 crystals, our DFT code's and VASP's mean charges of an element differed by 0.01 e in the median, and by about 0.3 e at most, in perchlorates, where our DFT code's match a calculation with all the electrons."}, "notes": ["Sites are numbered by element in the order of the structure's list, and are given only where an element's atoms differ by 0.05 e or more.", "A Bader charge is not an oxidation state: in a salt it's usually smaller, and in an alloy it also counts how the atoms share the space.", "Our own script averages the atoms' charges, and gives any maximum of the density on a bond between two like atoms of a non-metal or metalloid to those atoms.", "Electrons between the atoms, as in an electride, count as an atom's unless the density has a maximum there.", "The values leave out spin–orbit coupling."], "structure": {"cell": {"a": 4.019, "c": 12.142}, "sites": [["Sc", "1a", 0, 0, 0], ["Pt", "1c", 0.5, 0.5, 0], ["Pt", "2e", 0, 0.5, 0.5], ["Pt", "2h", 0.5, 0.5, 0.3347], ["Pt", "4i", 0, 0.5, 0.163], ["Sb", "2g", 0, 0, 0.3275]], "relaxed_in": "r²SCAN", "starting_structure": "a calculated one from the Alexandria database"}, "values": {"mean_charges_e": {"Sc": 1.74, "Pt": -0.42, "Sb": 1.04}, "charges_of_unlike_sites_e": {"Pt1": -0.51, "Pt2": -0.32, "Pt3": -0.38, "Pt4": -0.48}, "mean_basin_volumes_Å3": {"Sc": 9.2, "Pt": 17.4, "Sb": 15.1}}, "ground_state": {"method": "r²SCAN", "program": "our DFT code", "energy_above_hull_meV_per_atom": 93, "magnetic_order": "none"}, "run_times": {"this_property": ["Our DFT code, r²SCAN single point with Bader charges (12 atoms, 432 k-points): 48 s on 4 vCPUs (Intel Xeon)."]}}